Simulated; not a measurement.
{"film": "amorphous InGaZnO₄", "defect": "two H in an oxygen vacancy", "method": "Plane-wave PAW DFT in VASP 6.6.1, with the potentials In_d, Ga_d_GW, Zn, O and H, at 450 eV, in a periodic amorphous cell of about 72 metal atoms, made self-consistent at the one k-point (¼, ¼, ¼). Each run begins with a rough one in PBEsol, which in a charged cell gives a BRMIX warning, as it starts from neutral atoms. Every run is a single point at a structure that r²SCAN relaxed in our DFT code, in a cell that a learned potential had quenched. A defect's structure is a minimum from a search about one site. It needn't be the lowest there, nor its charge the stable one. The cell has one defect for about 100 O, and a uniform background cancels any charge. Its O are matched to the perfect film's by the least movement, which also names any vacant site, and a distance from the defect is from the nearest of that site and its H. r²SCAN and LAK are meta-GGAs, and HSE06 is a screened hybrid. A shift is a core electron's binding energy, as XPS sees it, less its element's mean in the perfect cell. An initial-state shift has no hole, and is that of the depth of r²SCAN's 1s level, for the metals too. A shift with the hole comes from the cost in total energy of taking an electron from one atom's O 1s, In 3d, Ga 2p or Zn 2p shell and out of the cell, while the valence electrons relax, without spin, and the atoms and the other core electrons are held. That cost less the 1s level's depth is set against its mean over eight O, or two atoms of that metal, drawn at random from the perfect cell, and the difference is added to the initial-state shift. A defect's cell is aligned with the perfect one on the levels of the half of the atoms that lie furthest from the defect. The atoms described are any hydroxyl's O, the nearest metal to any H on metal and, where electrons are trapped, the nearby metal or pair of metals whose spheres gain most s electrons in r²SCAN. Beside an H, those must also match the metals that hold the electrons in our DFT code. If that leaves no O or no metal, the most changed one is added, which is that within 4 Å whose 1s level the defect moves most, up or down. In, Ga and Zn count as bonded to O within 2.65, 2.35 and 2.5 Å, and to H within 2.45, 2.2 and 2.25, and H to O within 1.3.", "film's_making": "The film is modelled by 8 cubic, periodic and stoichiometric cells of 168 atoms, with no surface and no hydrogen of their own. A learned potential cooled each from a melt, at 10 K/ps from 1,900 to 700 K, at no pressure. r²SCAN relaxed the cells to zero pressure, though a cube keeps a shear stress of about 1 GPa, and aged them: it put a vacancy (neutral, and +2) or a proton at each O, or a hydride beside each metal atom, relaxed, undid that and relaxed again, and kept any form that was over 0.04 eV lower with no O–O or metal–metal bond. A wider search can still find lower ones. A sputtered or ALD film isn't made so, and its structure may differ.", "known_errors": "An initial-state shift can have the wrong sign beside a defect: in our first 450 or so defects, r²SCAN's hole added 0.4 to 1.0 eV at a hydroxyl, and took 0.3 to 1.0 eV from a metal with trapped electrons, 0.2 ± 0.1 from a hydride's metal and 0.1 ± 0.2 from an O beside a vacancy. Beside a charged defect that was alone, with no free carriers, the shifts would be roughly 0.2 eV higher for each positive charge and lower for each negative one, which can be 100% of them, and that isn't added. The few drawn atoms leave the zero of the shifts with a hole unsure by about 0.04 eV, or 8% of a shift of 0.5 eV. In five defects' cells, a cutoff of 600 eV or four k-points moved r²SCAN's shifts by at most 0.01 eV, or 2% of their mean size. Between gases, such shifts were within about 5% of those of PySCF with all electrons, though each metal had only two or three gases. No larger cell was tried, and no second code has repeated a film.", "lab_check": "Against hydroxyls' measured O 1s shifts in eight crystalline hydroxides and oxyhydroxides, r²SCAN's were 14% (0.16 eV) off on average, mostly too small, which passes our bar of 25%. LAK's and HSE06's were 12% off. In amorphous InGaZnO₄, ZnGa₂O₄ and ZnAl₂O₄, seven separations of O 1s from a metal's line, less the same in that metal's own oxide, were 92% (0.23 eV) off in r²SCAN, which misses that bar, though the sources themselves scatter by 0.1 to 0.3 eV. The shifts of metal–metal bonds in GaSe and InSe had the right sign and were 33% too small, but are too few for a test. No shift at a vacancy or a hydride was checked.", "series": "XPS shifts: pairs of H in oxygen vacancies in amorphous InGaZnO₄", "cell": {"name": "cell 4, site 130", "atoms_with_no_defect": "In24 Ga24 Zn24 O96", "side_Å": 12.96, "film's_density_g/cm³": 5.84}, "charge": "0", "hydrogen_is": "two H on metals", "metals_about_the_vacant_site_in_the_perfect_film": "Ga2Zn", "atoms_within_4_Å_of_the_defect_or_described_below,_by_their_numbers_in_this_cell,_xyz_in_Å": "the vacant site: -0.36 0.15 0.77; H 167: 0.00 0.00 0.00; H 168: -0.61 2.28 -1.20; Zn 59: -0.48 1.23 -2.43; Ga 32: -1.71 3.55 -1.07; Zn 70: 1.61 0.60 0.06; Ga 29: -1.45 -0.87 -0.45; O 154: -2.42 0.11 0.80; Ga 25: -2.05 0.55 2.55; O 85: -0.36 4.72 -1.65; O 107: 1.42 1.04 -1.98; O 83: -2.08 3.22 0.71; O 139: -3.18 2.42 -1.64; O 159: -0.96 -2.43 0.44; O 118: 1.95 0.01 2.12; O 96: -0.63 1.70 3.00; O 120: -1.54 -0.40 -2.25; O 143: 2.42 -1.25 -0.48; In 19: 1.04 -2.87 -0.07; O 99: -1.25 1.81 -4.19; Ga 47: 0.98 0.79 3.49; Zn 55: 2.17 2.56 -2.90; O 151: 0.42 -2.66 -2.08; O 133: -2.21 -1.16 3.32; Zn 57: -2.03 -2.65 2.00; O 124: 1.07 3.72 -3.91; Zn 68: -3.16 2.07 -3.60; In 21: -3.68 1.86 0.49; O 165: 2.72 2.19 0.54; Zn 66: -0.96 3.55 2.16; O 128: -2.96 5.11 -1.03; Zn 50: 0.71 5.55 -0.12; Ga 30: -0.03 5.25 -3.46; In 3: 2.94 -0.32 -2.48; Ga 38: 2.63 -1.68 2.52; Ga 24: -0.13 2.96 -5.07", "atoms": [{"line": "O 1s of atom 96", "is": "the most changed O within 4 Å", "neighbours_(and_how_many_O_each_metal_has)": "Ga at 1.88 Å (4 O), Ga at 1.91 Å (4 O), Zn at 2.05 Å (4 O), Zn at 2.23 Å (4 O)", "from_the_defect_Å": 2.73, "in_the_perfect_film": "Ga at 1.88 Å (4 O), Ga at 1.97 Å (5 O), Zn at 2.05 Å (4 O), Zn at 2.07 Å (4 O)", "moved_from_there_Å": 0.18, "initial-state_shift_in_r²SCAN_eV": 1.21, "of_which_the_change_from_the_perfect_film_eV": 0.61, "shift_with_the_hole_eV": {"r²SCAN": 1.21, "LAK": 1.22, "HSE06": 1.26}}, {"line": "Zn 2p of atom 70", "is": "the nearest metal to an H on metal", "neighbours": "O at 2.00, 2.09, 2.09 and 2.17 Å; H at 1.71 Å; nearest metal In at 3.01 Å", "from_the_defect_Å": 1.71, "in_the_perfect_film": "O at 1.95, 2.02, 2.13, 2.16 and 2.18 Å; nearest metal In at 3.16 Å", "moved_from_there_Å": 0.28, "initial-state_shift_in_r²SCAN_eV": 0.11, "of_which_the_change_from_the_perfect_film_eV": 0.53, "shift_with_the_hole_eV": {"r²SCAN": -0.04, "LAK": -0.04, "HSE06": -0.04}}, {"line": "Zn 2p of atom 59", "is": "the nearest metal to an H on metal", "neighbours": "O at 1.95, 1.96 and 2.00 Å; H at 1.63 Å; nearest metal Ga at 2.95 Å", "from_the_defect_Å": 1.63, "in_the_perfect_film": "O at 1.87, 1.90 and 1.91 Å; nearest metal Zn at 2.94 Å", "moved_from_there_Å": 0.19, "initial-state_shift_in_r²SCAN_eV": 0.36, "of_which_the_change_from_the_perfect_film_eV": -0.43, "shift_with_the_hole_eV": {"r²SCAN": 0.04, "LAK": -0.01, "HSE06": 0.03}}], "other_atoms_within_4_Å": {"columns": "the atom (and its neighbours), its distance from the defect in Å, its initial-state shift in r²SCAN, and the change in that from the perfect film, in eV", "rows": ["Ga 32 (4 O and 1 H, was 4 O) 1.68 -0.04 -0.07", "Ga 29 (4 O and 1 H, was 4 O) 1.75 0.23 0.34", "O 154 (InGa2, was InGa3) 2.06 0.14 0.40", "Ga 25 (4 O, was 5 O) 2.49 0.53 0.38", "O 85 (Ga2Zn) 2.49 -0.07 -0.44", "O 107 (InZn3) 2.50 -0.05 -0.38", "O 83 (InGaZn2, was InGaZn) 2.59 -0.31 -0.01", "O 139 (In2GaZn) 2.61 -0.11 -0.15", "O 159 (InGaZn) 2.65 0.02 0.16", "O 118 (InGa2Zn) 2.68 0.53 0.20", "O 120 (In2GaZn) 2.75 0.30 -0.07", "O 143 (In2GaZn) 2.76 -0.08 -0.09", "In 19 (5 O) 3.05 -0.19 0.04", "O 99 (GaZn3, was GaZn2) 3.09 0.37 0.00", "Ga 47 (4 O) 3.10 0.18 0.20", "Zn 55 (4 O) 3.27 -0.34 -0.08", "O 151 (In3) 3.41 -0.86 0.02", "O 133 (Ga2Zn2) 3.41 1.03 0.33", "Zn 57 (4 O) 3.49 0.17 0.16", "O 124 (Ga2Zn) 3.50 -0.01 0.08", "Zn 68 (4 O) 3.51 0.06 0.05", "In 21 (6 O) 3.52 -0.26 -0.08", "O 165 (InGaZn) 3.53 -0.02 0.16", "Zn 66 (4 O) 3.61 0.40 0.22", "O 128 (InGa2Zn) 3.67 -0.08 -0.31", "Zn 50 (4 O) 3.68 0.03 -0.07", "Ga 30 (5 O) 3.78 0.12 -0.02", "In 3 (6 O) 3.86 0.09 -0.14", "Ga 38 (4 O) 3.92 -0.04 0.06", "Ga 24 (4 O) 3.96 0.22 0.07"]}, "initial-state_shifts_in_r²SCAN_of_the_cell's_95_O": {"mean_change_from_the_perfect_film_of_the_16_within_4_Å_eV": 0.03, "greatest_eV": {"here": 1.21, "at_the_same_sites_in_the_perfect_film": 1.13}, "number_over_+0.8_eV": {"here": 3, "at_the_same_sites_in_the_perfect_film": 1}}, "mean_seconds_for_one_hole_on_16_vCPUs,_with_the_last_two_starting_from_r²SCAN's_orbitals": {"the start in PBEsol": 307, "r²SCAN": 487, "LAK": 554, "HSE06": 2701}, "run_times": ["r²SCAN ground state, with core levels and field gradients, in VASP, 2 runs (168 to 169 atoms): 606 to 1,881 s each on 16 vCPUs (Intel Xeon).", "single points with a core hole in r²SCAN, then LAK, then HSE06, in VASP, 3 runs (169 atoms): 3,806 to 4,192 s each on 16 vCPUs (AMD EPYC).", "LAK ground state, with core levels and field gradients, in VASP (169 atoms): 1,264 s on 16 vCPUs (AMD EPYC).", "HSE06 ground state, with core levels and field gradients, in VASP (169 atoms): 3,134 s on 16 vCPUs (AMD EPYC)."]}